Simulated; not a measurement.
{"formula": "Na6MnTe4", "space_group": "P6_3mc", "property": "lattice thermal conductivity", "of": {"temperature_K": 600}, "method": {"name": "the phonons' Boltzmann equation with three-phonon, four-phonon and isotope scattering but none by spins, and wave-like tunnelling between branches, on forces from r²SCAN+rVV10", "program": "The DFT code, phono3py 4.13 and FourPhonon 1.3, with our own scripts for the force constants", "known_error": "In our tests near 300 K, some in PBEsol, crystals that were too anharmonic for this method or had imaginary modes came out at 0.3 to 4 times the measured value."}, "notes": ["An element's sites are numbered in the order in which the structure lists them.", "Wavevectors q are in the reciprocal axes of the conventional cell.", "The values leave out spin–orbit coupling.", "The remaining notes are on the crystal's structure and ground state.", "Without a U, the gap in r²SCAN+rVV10 of a compound with moments on an open d shell can be several times too narrow.", "With spin–orbit coupling a gap in r²SCAN+rVV10 is usually too narrow, so it needn't be nearer the real one than the gap without.", "r²SCAN+rVV10 can choose the wrong magnetic order, or give one to a crystal that really has none."], "caution": "Some of these results are doubtful; see the notes after them.", "structure": {"cell": {"a": 9.999, "c": 7.62}, "sites": [["Na", "6c", 0.1498, 0.8502, 0], ["Na", "6c", 0.4738, 0.5262, 0.3271], ["Mn", "2b", "1/3", "2/3", 0.7056], ["Te", "2b", "1/3", "2/3", 0.0644], ["Te", "6c", 0.1842, 0.8158, 0.5964]], "relaxed_in": "r²SCAN+rVV10", "starting_structure": "a measured one from the Crystallography Open Database"}, "values": {"conductivity_W_per_m_K": null}, "ground_state": {"method": "r²SCAN+rVV10", "program": "dft", "energy_above_hull_meV_per_atom": 6, "magnetic_order": "antiferromagnetic"}, "notes_on_the_results": {"notes": ["The conductivity isn't settled, since in displacements as large as thermal motion's at 600 K the cubic forces are 39.7% of the harmonic ones, and we trust force constants of the lattice at rest only up to 30%. The fitted force constants give no imaginary phonon.", "Its phonons' widths are on average 14.1% of their frequencies, where we trust this perturbation theory only up to 8%. Without four-phonon scattering, whose calculated rates are unsure once they are so high, the mean width would be 7.2%. The solution itself came to 0.38 W/(m K), as a mean over directions. That and the figures below may be far off, and count as no values. In our tests, crystals that were too anharmonic mostly came out at 0.4 to 0.9 times their measured conductivities, but CuI at 4 times. The force constants were fitted to the forces in 32 randomly displaced supercells, with Born charges found by perturbation theory with PBEsol+U, on the crystal as relaxed in that, with a U of 3.9 eV on Mn.", "By direction, the solution came to 0.39 W/(m K) in the plane of a and b, and 0.38 along c.", "The forces are those of the antiferromagnetic state that was calculated, at 0 K. Its spins then have less symmetry than the crystal, so the fit averages the force constants over their domains, and misses the harmonic forces by 0.2%. Heat that the spins carry is left out, and so is their scattering of phonons. That scattering would lower the lattice's part, above all where the spins are disordered. In our test at 300 K, MnF₂, MnO and MnTe, and NiO and Fe₂O₃ with a U, came out at 0.7 to 1.4 times their measured conductivities, but Cr₂O₃ at 3.4 times.", "The heat capacity is 1.37 MJ/(m³ K). In displacements as large as classical thermal motion's, the cubic forces are 40% of the harmonic ones. The strongest bonds set that figure, which says little of a loosely held atom. Over all the modes, most of which carry little heat, the phonons' widths are on average 14.1% of their frequencies, and would be 7.2% without four-phonon scattering. Four-phonon collisions make 31% of the scattering of those that carry the heat.", "Half of the heat is carried by phonons below 24 cm⁻¹, and nine tenths below 60, in a spectrum that reaches 219 and whose widest gap runs from 84 to 97. Half is carried by free paths of over 6.7 nm, in modes that hold 0.53% of the heat capacity. Half is carried by phonons that are faster than 1.4 km/s, and half by those that live longer than 4.3 ps. These medians follow whichever modes still carry the heat, so more scattering can raise them.", "By frequency, in steps of 10 cm⁻¹ from zero, the shares of the heat are 10, 33, 22, 11, 8, 6, 3 and 2%, with 5% above 80. By branch, counted from the lowest at each wavevector, the first 6 carry 20, 22, 29, 3, 3 and 3%, and the other 60 together 20%.", "These are the 8 modes with the largest shares of the heat on this mesh of 343 wavevectors, each with its number of equivalent wavevectors, its frequency, speed and lifetime, and their joint share: branch 3 at q = (1/7, 0, 0), ×6, 18 cm⁻¹, 3.2 km/s, 9.5 ps, 8.8%; branch 3 at q = (1/7, 0, 1/7), ×12, 24 cm⁻¹, 2.7 km/s, 6.2 ps, 8.1%; branch 2 at q = (1/7, 0, 1/7), ×12, 13 cm⁻¹, 1.5 km/s, 15 ps, 6.3%; branch 1 at q = (1/7, 0, 0), ×6, 8 cm⁻¹, 1.5 km/s, 25 ps, 5.2%; branch 3 at q = (0, 0, 1/7), ×2, 18 cm⁻¹, 2.7 km/s, 13 ps, 3.9%; branch 1 at q = (1/7, 0, 1/7), ×12, 13 cm⁻¹, 1.5 km/s, 7.3 ps, 2.9%; branch 2 at q = (1/7, 0, 0), ×6, 8 cm⁻¹, 1.5 km/s, 10 ps, 2.1%; branch 2 at q = (1/7, 1/7, 1/7), ×12, 18 cm⁻¹, 1.6 km/s, 5.0 ps, 1.8%. The modes nearest Γ also stand for the longer waves that the mesh misses, so their shares, and those of the lowest frequencies, depend on the mesh. The four-phonon rates are sampled at random, so the lifetime and share of a mode that is scattered mostly that way can be far off.", "It would be 24% higher without four-phonon scattering, the same with one isotope of each element, and the same by relaxation times, which treat every collision as resisting the flow. Tunnelling between modes gives 49% of it, or 0.19 W/(m K), which is left out of the shares of the heat above. Our own correction for the longest sound waves, which phono3py's mesh samples poorly, gives 8% of the conductivity. In grains of 100 nm, whose walls scatter every phonon, it is 0.36 W/(m K), or 95% as much. That includes 0.19 W/(m K) of tunnelling, which was calculated again with the walls' scattering added to the modes' widths. Of the heat in those grains, tunnelling aside, half is carried below 24 cm⁻¹ and nine tenths below 63, and the lowest three branches carry 67%. Tunnelling isn't calculated again for the mean values without four-phonon scattering and with one isotope of each element, but is held at 0.19 W/(m K).", "By the fitted force constants, the lowest optical mode at Γ is 38 cm⁻¹, moving the atoms mostly perpendicular to c, with 78% of its kinetic energy on Te (56% on Te1 and 23% on Te2) and 20% on Na (11% on Na1); and the lowest mode of the waves that double the cell, at M, is 24 cm⁻¹, moving the atoms mostly perpendicular to c, with 73% of its kinetic energy on Te (55% on Te2 and 18% on Te1), 17% on Na and 10% on Mn. Under 40 cm⁻¹ the fit can be off by tens of cm⁻¹, and can hide a weak instability. A mode can be low because its atoms are heavy, so these shares needn't show which atom is held most loosely.", "At 600 K its phonons are strongly damped. Heat then also shifts their frequencies, which is left out, and can change the value by a third or more.", "A separate calculation of its harmonic spectrum, by frozen waves, found no imaginary mode at its own wavevectors.", "The remaining notes are on the crystal's structure and ground state.", "The ground state's band edges weren't searched for again with spin–orbit coupling, so its gap with that may be too wide."]}, "run_times": {"this_property": ["Drawing of randomly displaced supercells: 2 s on 4 vCPUs (AMD EPYC).", "r²SCAN+rVV10 single point, 36 runs (spin-polarised): from 57 s (176 atoms, 1 k-point) to 6.6 min (220 atoms, 4 k-points) on 16 vCPUs (AMD EPYC), summing to 83 min.", "PBEsol+U single point, 2 runs (44 atoms, spin-polarised): 26 s (16 k-points) and 37 s (32 k-points) on 16 vCPUs (AMD EPYC).", "PBEsol+U relaxation (44 atoms, 16 k-points, spin-polarised, 4 steps): 32 s on 16 vCPUs (AMD EPYC).", "PBEsol+U single point with band energies, 2 runs (44 atoms, 32 k-points, spin-polarised): 49 s (bands at 5 k-points) and 4.0 min (bands at 49 k-points) on 16 vCPUs (AMD EPYC).", "PBEsol+U DFPT permittivity and Born charges with their ground state (44 atoms, 16 k-points, further k-points of its own for the field's response, spin-polarised): 7.1 min on 16 vCPUs (AMD EPYC).", "phono3py and FourPhonon, phonon Boltzmann transport with three-phonon scattering and randomly sampled four-phonon processes, after a fit of force constants to given forces (22 atoms, 343 three-phonon q-points): 2.7 min on 16 vCPUs (AMD EPYC).", "Together these used 26 vCPU-hours."]}}